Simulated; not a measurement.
{"fragment": "Al", "formula": "Al", "covered_by": "O*, 16 in the cell, or 10.9 a nm²", "face": "θ-CuAl₂(001)", "about": "Part of a network of reactions for the thermal atomic layer deposition of CuAl2 on itself. The slab was cut from the crystal at rev-vdW-DF2's lattice (a = 6.044, c = 4.870 Å), and is 7.1 Å thick, with its lowest 55% of atoms held and Al outermost. In rev-vdW-DF2 it had the lowest surface energy of 29 endings of 9 low-index faces that aren't polar, each in its smallest cell, at chemical potentials midway between those of the film's equilibria with its two neighbouring solids. In rev-vdW-DF2's tests of this slab with Cl, CO and an adatom, a finer k-mesh than the energies' moved an energy of adsorption by up to 0.07 eV (5.8%), a wider cell (where the site was the same) by 0.02 eV (1.8%), and more held layers by 0.10 eV (8.0%), where the percentages are of those energies' mean size. The film is taken to be this form of the crystal, though it may grow in another, or be amorphous.", "method": "Plane-wave PAW DFT in our DFT code. rev-vdW-DF2 made the structures and vibrations, from starts that learned potentials proposed, and r²SCAN+rVV10, optB88-vdW and RPBE are single points on those structures. optB88-vdW is close kin to rev-vdW-DF2, so their agreement shows little. RPBE has no dispersion, so it binds large fragments too weakly, to the slab and to each other. A star marks what is adsorbed. Energies are electronic, with no zero-point energy unless they say so. PET-MAD ran with D3 dispersion. The slab is Al64Cu24, with its lowest 48 atoms held, in a cell of 1.46 nm² by 22.5 Å, with a dipole correction. Its k-mesh is 3×3 for structures and 3×3 for energies, which are extrapolated from a Gaussian smearing of 0.2 eV. Each energy had a search for lower electronic states. rev-vdW-DF2's also tested for a magnet, and the other methods have spin only where it found one. In a bond or a structure the slab's atoms are marked (s) and the layer's (l), and z is from the slab's highest atom under the layer alone. Atoms count as bonded within 1.22 times the sum of their covalent radii plus 0.1 Å, and hollows of different stacking aren't told apart. Wavenumbers are with the slab held still, so by the reduced mass the stretch of a bond to one of its atoms is too low, by up to about half where that atom is much the lighter. The layer is held still too, so the stretch of a heavy atom's bond to one of its light atoms can be several times too low. The layer's copies are spectators, and whatever the equation names is added to them. Every structure has that same count, which stay whole on the slab but are arranged anew, and its energy is taken against the layer alone, as its own search arranged it, which needn't be the lowest way. What is added can squeeze the spectators into the rest of a small cell, which can cost more than on a wide face at this coverage. Only a metal atom that is added, bare or in a complex, may bond to spectators, and not if one of its ligands is their like. Any other bond to one counts as another species, and so as another step. Whether such a layer would form, or last at a process's temperature, isn't tested here.", "the_layer_alone_in_rev-vdW-DF2": {"copies_by_their_bonds": {"O to 3 Al": 11, "O to 2 Al": 4, "O to 2 Al and 1 Cu": 1}, "it_rebuilds_the_face": "It moves atoms of the slab by up to about 1.8 Å."}, "known_errors": ["Against 9 binding energies of H, O and small molecules on Ru, Rh and Ir, derived from measurements, the mean absolute error was 0.33 eV (29% of the mean size) in rev-vdW-DF2, 0.49 (43%) in r²SCAN+rVV10, 0.33 (29%) in optB88-vdW and 0.29 (25%) in RPBE. In rev-vdW-DF2, all of them were too strong. RPBE's error is mostly that of NH₃ and two alkanes, which it binds too weakly or not at all. In rev-vdW-DF2, 7 differences between them of over 0.2 eV (0.61 on average) were 25% off, and 100% had the right sign. So rev-vdW-DF2 missed our pass mark (0.2 eV and 25%, with differences under 50% off and 85% right in sign). Trends between faces are barely tested. No measured case had a halogen, a precursor or a large ligand, or was on Mo or a compound.", "That check is of clean faces. Among spectators only two values were checked, water's binding among O on Ru and CO's barrier to burning among O on Rh (with 0.44 of a layer, against the measured 0.5), and the mean absolute error was 0.18 eV (20% of the mean size) in rev-vdW-DF2, 0.33 (37%) in r²SCAN+rVV10, 0.18 (21%) in optB88-vdW and 0.27 (30%) in RPBE. These are too few for a pass.", "A lower arrangement may exist. A fragment that is no step's reactant has seldom had such a start.", "Of 161 random states and tops on covered faces, a search twice as long from another seed found one lower by over 0.1 eV for 29 (18%), by 1.12 eV at most, and only a higher one for 25. It found one for 1 of the 2 that had none.", "In 14 random cases with no spin in the narrower cells, VASP's r²SCAN+rVV10 gave the saddles' heights over their two ends within 0.008 eV of this program's on average (1.0% of their mean size), and 0.04 eV at worst."], "search": "The learned potential PET-MAD relaxed 64 starts, and then 48 changes to the lowest. Some were set aside, as two spectators came within bonding distance (2 starts); one of the slab's atoms left its site (1 start). Another learned potential relaxed the lowest again. DFT relaxed 3 of the proposed structures.", "reaction": "Al(solid) → Al*", "its_energy_eV": {"covered": {"rev-vdW-DF2": -0.78, "r²SCAN+rVV10": -0.97, "optB88-vdW": -0.83, "RPBE": -0.6, "range": "0.37 eV, 47% of their mean size (0.19 eV without RPBE)", "signs": "agree"}, "clean": {"rev-vdW-DF2": 0.06, "r²SCAN+rVV10": 0.16, "optB88-vdW": 0.0, "RPBE": 0.04}}, "rise_from_the_clean_face_eV": {"rev-vdW-DF2": -0.85, "r²SCAN+rVV10": -1.14, "optB88-vdW": -0.83, "RPBE": -0.64, "range": "0.50 eV, 58% of their mean size (0.31 eV without RPBE)", "signs": "agree"}, "in_rev-vdW-DF2": {"bonded": "Al to 4 Al and 1 Cu; Al to a spectator's O (×3)", "bonded_on_the_clean_face": "Al to 4 Al and 1 Cu", "bonds_to_the_slab_Å": {"Al1–Cu(s)": [2.52], "Al1–Al(s)": [2.53, 2.88, 3.01, 3.11]}, "bader_charge_e": 2.36, "work_function_eV": {"the_layer_alone": 4.5, "with_it": 4.41}, "wavenumbers_cm-1": "276 495 559", "to_the_nearest_spectators_Å": ["Al1–O(l) 1.72", "Al1–O(l) 1.80", "Al1–O(l) 1.80"], "structure_Å": "Al1 0.00 0.00 0.02; Cu(s) 0.11 -0.21 -2.49; Al(s) 0.23 -2.98 0.37; Al(s) 1.99 0.89 -1.27; Al(s) -2.35 1.91 -0.66; Al(s) -2.37 -1.42 -0.79; O(l) 0.57 -1.38 0.87; O(l) 0.96 1.52 0.16; O(l) -1.79 0.25 -0.08"}, "notes_on_the_results": {"doubts": ["Al*, with the layer, moves an atom of the slab by about 2.2 Å, so it doesn't simply lie on the face as that was cut."]}, "run_times": ["a search for a fragment's layers with the learned potential PET-MAD (120 atoms): 2,505 s on 16 vCPUs (AMD EPYC).", "anneals by molecular dynamics, and relaxations with a learned potential, and not DFT (104 atoms): 102 s on one shared H100.", "relaxations with a learned potential, and not DFT, 2 runs (104 to 105 atoms): 1 s each on one shared H100.", "rev-vdW-DF2 relaxation of a slab in our DFT code, 8 runs (104 to 105 atoms): 111 to 523 s each on 16 vCPUs (AMD EPYC, Intel Xeon).", "rev-vdW-DF2 single point on a slab in our DFT code, with a search for lower electronic states, 3 runs (104 to 105 atoms): 130 to 243 s each on 16 vCPUs (AMD EPYC, Intel Xeon).", "a search for a fragment's poses with the learned potential PET-MAD (89 atoms): 75 s on 16 vCPUs (AMD EPYC).", "a search for a fragment's poses among spectators with the learned potential PET-MAD (105 atoms): 628 s on 16 vCPUs (Intel Xeon).", "r²SCAN+rVV10 single point on a slab in our DFT code, with a search for lower electronic states, 2 runs (104 to 105 atoms): 146 to 208 s each on 16 vCPUs (AMD EPYC, Intel Xeon).", "optB88-vdW single point on a slab in our DFT code, with a search for lower electronic states, 2 runs (104 to 105 atoms): 37 to 85 s each on 16 vCPUs (AMD EPYC, Intel Xeon).", "RPBE single point on a slab in our DFT code, with a search for lower electronic states, 2 runs (104 to 105 atoms): 32 to 36 s each on 16 vCPUs (AMD EPYC).", "rev-vdW-DF2 force constants of an adsorbate by finite differences in our DFT code (105 atoms): 250 s on 16 vCPUs (Intel Xeon)."]}